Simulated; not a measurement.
{"series": "the reactions of one O vacancy (at O83, a vacancy of O) in a stack of amorphous HfO₂ on amorphous SiO₂, by the reagent", "what_changes": "the reagent", "about": "These values are gathered from the members' own records, and the series may have further members that aren't given here. A pair of members is compared in the methods that have both. The methods disagree on it if two put it in opposite orders, each by more than any stated margin, and it's otherwise too close to tell if one is within that margin. Signs are counted likewise. A percentage is null where the mean size is within the margin. Agreement between methods doesn't show that they're right.", "quantities": [{"quantity": "the barrier from the start, in eV", "methods_and_checks": [{"for": ["H that leaves", "a proton that strips its H"], "about": "Plane-wave PAW DFT, with waves that fade out about a cutoff of 510 eV and end at 561, the one k-point (¼, ¼, ¼) and 0.01 eV of Gaussian smearing. A learned potential proposed each route, and r²SCAN and HSE06 each relaxed its ends and its elastic band, unless a member's note says otherwise. The other hybrids are single points on HSE06's path, and the other functionals on r²SCAN's. Each member has its own lowest route, so the partner atoms can differ, as well as what the series changes. A route has a start and an end. Each is this route's own local minimum, with the reactants or the products side by side, and their lowest form can lie well under it. Against 10 measured activation energies of H₂'s reaction with dangling bonds and of the H's loss, with zero-point terms, HSE06 was 0.35 eV off on average (16% of their size). That missed our marks, but beat predicting no change between like cases. The others' mean misses were: HISS 0.36 eV (17%), r²SCAN 0.39 eV (18%). At the Si and Ge of a channel, its barriers counted from H₂ in the gas were on average 0.33 eV too low (21%), and its energies to free an H atom 0.48 eV too high (18%). Some of the measured barriers count from H₂ dissolved in the oxide, which could move that first error by 0.1 eV (6%) either way. Those are all in Si, SiGe, SiC or SiO₂, and no other material's, passivant's or step's energy was checked."}, {"for": ["H₂"], "about": "Plane-wave PAW DFT, with waves that fade out about a cutoff of 510 eV and end at 561, the one k-point (¼, ¼, ¼) and 0.01 eV of Gaussian smearing. A learned potential proposed each route, and r²SCAN and HSE06 each relaxed its ends and its elastic band, unless a member's note says otherwise. The other hybrids are single points on HSE06's path, and the other functionals on r²SCAN's. Each member has its own lowest route, so the partner atoms can differ, as well as what the series changes. A route has a start and an end. Each is this route's own local minimum, with the reactants or the products side by side, and their lowest form can lie well under it. A site alone was relaxed once from the clean stack's structure, with no search for lower forms. Against 10 measured activation energies of H₂'s reaction with dangling bonds and of the H's loss, with zero-point terms, HSE06 was 0.35 eV off on average (16% of their size). That missed our marks, but beat predicting no change between like cases. The others' mean misses were: HISS 0.36 eV (17%), r²SCAN 0.39 eV (18%). At the Si and Ge of a channel, its barriers counted from H₂ in the gas were on average 0.33 eV too low (21%), and its energies to free an H atom 0.48 eV too high (18%). Some of the measured barriers count from H₂ dissolved in the oxide, which could move that first error by 0.1 eV (6%) either way. Those are all in Si, SiGe, SiC or SiO₂, and no other material's, passivant's or step's energy was checked."}], "members": [{"member": "H that leaves", "note": "The step is H in the O vacancy → the vacancy + H on a nearby anion, in a cell of charge +1.", "HSE06": 1.12, "HISS": 1.28, "r²SCAN": 1.16}, {"member": "H₂", "note": "The step is the O vacancy + H₂ → 2 H on its cations. In HSE06 and r²SCAN the step between the relaxed ends differs from its name, as Si131–Si134 also breaks. In HSE06 and r²SCAN an atom over 5 Å away moves by over 0.4 Å between the ends, so the energies may include a change in the stack itself. The two paths differ in whether Hf2–O105 changes, so some of the functionals' spread may come from that.", "HSE06": 2.76, "HISS": 2.86, "r²SCAN": 2.7, "r²SCAN+rVV10": 2.71, "RPBE": 2.73}, {"member": "a proton that strips its H", "note": "The step is H in the O vacancy + H on a nearby anion → the vacancy + H₂, in a cell of charge +2. In HSE06 O71 has left its own site at the end, and lies 0.7 Å from the vacancy's. So the vacancy has moved, and the energies that use the end include that move. In HSE06 and r²SCAN the program warned that an end may lie above its minimum, which would make the barrier from it too low. In HSE06 and r²SCAN an atom over 5 Å away moves by over 0.4 Å between the ends, so the energies may include a change in the stack itself. In HSE06 the path passes a well of at least 0.20 eV, so it is more than one step, and only one of its tops was climbed. In HSE06 the path dips at least 0.20 eV under its start on that side of the top, so the barrier from that dip is higher. In r²SCAN the path passes a well of at least 0.86 eV, so it is more than one step, and only one of its tops was climbed. In r²SCAN the path dips at least 0.86 eV under its start on that side of the top, so the barrier from that dip is higher. In r²SCAN another route's start, with the reactants placed otherwise, lies 1.45 eV under this one's, so the barrier from there is that much higher. In r²SCAN another route's end, with the products placed otherwise, lies 0.07 eV under this one's, so the barrier from there is that much higher. The two paths differ in whether Hf23–O71 changes, so some of the functionals' spread may come from that.", "HSE06": 0.36, "HISS": 0.38, "r²SCAN": 0.29}], "agreement": {"margin": 0.05, "all methods": {"on_each_member's_sign": {"agree": 3, "disagree": 0}, "on_each_pair's_order": {"agree": 3, "disagree": 0}}, "HISS against HSE06": {"on_each_member's_sign": {"agree": 3, "disagree": 0}, "on_each_pair's_order": {"agree": 3, "disagree": 0}, "mean_difference": 0.0933, "mean_absolute_difference_as_percent_of_the_mean_size": 6.6, "mean_absolute_difference_in_changes_between_members_as_percent_of_their_mean_size": 5.8}, "r²SCAN against HSE06": {"on_each_member's_sign": {"agree": 3, "disagree": 0}, "on_each_pair's_order": {"agree": 3, "disagree": 0}, "mean_difference": -0.03, "mean_absolute_difference_as_percent_of_the_mean_size": 4.0, "mean_absolute_difference_in_changes_between_members_as_percent_of_their_mean_size": 4.6}}}, {"quantity": "the reverse barrier, in eV", "methods_and_checks": [{"for": ["H that leaves", "a proton that strips its H"], "about": "Plane-wave PAW DFT, with waves that fade out about a cutoff of 510 eV and end at 561, the one k-point (¼, ¼, ¼) and 0.01 eV of Gaussian smearing. A learned potential proposed each route, and r²SCAN and HSE06 each relaxed its ends and its elastic band, unless a member's note says otherwise. The other hybrids are single points on HSE06's path, and the other functionals on r²SCAN's. Each member has its own lowest route, so the partner atoms can differ, as well as what the series changes. A route has a start and an end. Each is this route's own local minimum, with the reactants or the products side by side, and their lowest form can lie well under it. Against 10 measured activation energies of H₂'s reaction with dangling bonds and of the H's loss, with zero-point terms, HSE06 was 0.35 eV off on average (16% of their size). That missed our marks, but beat predicting no change between like cases. The others' mean misses were: HISS 0.36 eV (17%), r²SCAN 0.39 eV (18%). At the Si and Ge of a channel, its barriers counted from H₂ in the gas were on average 0.33 eV too low (21%), and its energies to free an H atom 0.48 eV too high (18%). Some of the measured barriers count from H₂ dissolved in the oxide, which could move that first error by 0.1 eV (6%) either way. Those are all in Si, SiGe, SiC or SiO₂, and no other material's, passivant's or step's energy was checked."}, {"for": ["H₂"], "about": "Plane-wave PAW DFT, with waves that fade out about a cutoff of 510 eV and end at 561, the one k-point (¼, ¼, ¼) and 0.01 eV of Gaussian smearing. A learned potential proposed each route, and r²SCAN and HSE06 each relaxed its ends and its elastic band, unless a member's note says otherwise. The other hybrids are single points on HSE06's path, and the other functionals on r²SCAN's. Each member has its own lowest route, so the partner atoms can differ, as well as what the series changes. A route has a start and an end. Each is this route's own local minimum, with the reactants or the products side by side, and their lowest form can lie well under it. A site alone was relaxed once from the clean stack's structure, with no search for lower forms. Against 10 measured activation energies of H₂'s reaction with dangling bonds and of the H's loss, with zero-point terms, HSE06 was 0.35 eV off on average (16% of their size). That missed our marks, but beat predicting no change between like cases. The others' mean misses were: HISS 0.36 eV (17%), r²SCAN 0.39 eV (18%). At the Si and Ge of a channel, its barriers counted from H₂ in the gas were on average 0.33 eV too low (21%), and its energies to free an H atom 0.48 eV too high (18%). Some of the measured barriers count from H₂ dissolved in the oxide, which could move that first error by 0.1 eV (6%) either way. Those are all in Si, SiGe, SiC or SiO₂, and no other material's, passivant's or step's energy was checked."}], "members": [{"member": "H that leaves", "note": "The step is H in the O vacancy → the vacancy + H on a nearby anion, in a cell of charge +1.", "HSE06": 1.79, "HISS": 1.93, "r²SCAN": 1.68}, {"member": "H₂", "note": "The step is the O vacancy + H₂ → 2 H on its cations. In HSE06 and r²SCAN the step between the relaxed ends differs from its name, as Si131–Si134 also breaks. In HSE06 and r²SCAN an atom over 5 Å away moves by over 0.4 Å between the ends, so the energies may include a change in the stack itself. The two paths differ in whether Hf2–O105 changes, so some of the functionals' spread may come from that.", "HSE06": 1.89, "HISS": 1.99, "r²SCAN": 1.87, "r²SCAN+rVV10": 1.91, "RPBE": 2.02}, {"member": "a proton that strips its H", "note": "The step is H in the O vacancy + H on a nearby anion → the vacancy + H₂, in a cell of charge +2. In HSE06 O71 has left its own site at the end, and lies 0.7 Å from the vacancy's. So the vacancy has moved, and the energies that use the end include that move. In HSE06 and r²SCAN the program warned that an end may lie above its minimum, which would make the barrier from it too low. In HSE06 and r²SCAN an atom over 5 Å away moves by over 0.4 Å between the ends, so the energies may include a change in the stack itself. In HSE06 the path passes a well of at least 0.20 eV, so it is more than one step, and only one of its tops was climbed. In HSE06 the path dips at least 0.20 eV under its start on that side of the top, so the barrier from that dip is higher. In r²SCAN the path passes a well of at least 0.86 eV, so it is more than one step, and only one of its tops was climbed. In r²SCAN the path dips at least 0.86 eV under its start on that side of the top, so the barrier from that dip is higher. In r²SCAN another route's start, with the reactants placed otherwise, lies 1.45 eV under this one's, so the barrier from there is that much higher. In r²SCAN another route's end, with the products placed otherwise, lies 0.07 eV under this one's, so the barrier from there is that much higher. The two paths differ in whether Hf23–O71 changes, so some of the functionals' spread may come from that.", "HSE06": 1.07, "HISS": 1.09, "r²SCAN": 1.1}], "agreement": {"margin": 0.05, "all methods": {"on_each_member's_sign": {"agree": 3, "disagree": 0}, "on_each_pair's_order": {"agree": 3, "disagree": 0}}, "HISS against HSE06": {"on_each_member's_sign": {"agree": 3, "disagree": 0}, "on_each_pair's_order": {"agree": 3, "disagree": 0}, "mean_difference": 0.0867, "mean_absolute_difference_as_percent_of_the_mean_size": 5.5, "mean_absolute_difference_in_changes_between_members_as_percent_of_their_mean_size": 14.6}, "r²SCAN against HSE06": {"on_each_member's_sign": {"agree": 3, "disagree": 0}, "on_each_pair's_order": {"agree": 3, "disagree": 0}, "mean_difference": -0.0333, "mean_absolute_difference_as_percent_of_the_mean_size": 3.4, "mean_absolute_difference_in_changes_between_members_as_percent_of_their_mean_size": 17.1}}}, {"quantity": "the reaction energy, in eV", "methods_and_checks": [{"for": ["H that leaves", "a proton that strips its H"], "about": "Plane-wave PAW DFT, with waves that fade out about a cutoff of 510 eV and end at 561, the one k-point (¼, ¼, ¼) and 0.01 eV of Gaussian smearing. A learned potential proposed each route, and r²SCAN and HSE06 each relaxed its ends and its elastic band, unless a member's note says otherwise. The other hybrids are single points on HSE06's path, and the other functionals on r²SCAN's. Each member has its own lowest route, so the partner atoms can differ, as well as what the series changes. A route has a start and an end. Each is this route's own local minimum, with the reactants or the products side by side, and their lowest form can lie well under it. Against 10 measured activation energies of H₂'s reaction with dangling bonds and of the H's loss, with zero-point terms, HSE06 was 0.35 eV off on average (16% of their size). That missed our marks, but beat predicting no change between like cases. The others' mean misses were: HISS 0.36 eV (17%), r²SCAN 0.39 eV (18%). At the Si and Ge of a channel, its barriers counted from H₂ in the gas were on average 0.33 eV too low (21%), and its energies to free an H atom 0.48 eV too high (18%). Some of the measured barriers count from H₂ dissolved in the oxide, which could move that first error by 0.1 eV (6%) either way. Those are all in Si, SiGe, SiC or SiO₂, and no other material's, passivant's or step's energy was checked."}, {"for": ["H₂"], "about": "Plane-wave PAW DFT, with waves that fade out about a cutoff of 510 eV and end at 561, the one k-point (¼, ¼, ¼) and 0.01 eV of Gaussian smearing. A learned potential proposed each route, and r²SCAN and HSE06 each relaxed its ends and its elastic band, unless a member's note says otherwise. The other hybrids are single points on HSE06's path, and the other functionals on r²SCAN's. Each member has its own lowest route, so the partner atoms can differ, as well as what the series changes. A route has a start and an end. Each is this route's own local minimum, with the reactants or the products side by side, and their lowest form can lie well under it. A site alone was relaxed once from the clean stack's structure, with no search for lower forms. Against 10 measured activation energies of H₂'s reaction with dangling bonds and of the H's loss, with zero-point terms, HSE06 was 0.35 eV off on average (16% of their size). That missed our marks, but beat predicting no change between like cases. The others' mean misses were: HISS 0.36 eV (17%), r²SCAN 0.39 eV (18%). At the Si and Ge of a channel, its barriers counted from H₂ in the gas were on average 0.33 eV too low (21%), and its energies to free an H atom 0.48 eV too high (18%). Some of the measured barriers count from H₂ dissolved in the oxide, which could move that first error by 0.1 eV (6%) either way. Those are all in Si, SiGe, SiC or SiO₂, and no other material's, passivant's or step's energy was checked."}], "members": [{"member": "H that leaves", "note": "The step is H in the O vacancy → the vacancy + H on a nearby anion, in a cell of charge +1.", "HSE06": -0.66, "HISS": -0.65, "r²SCAN": -0.52}, {"member": "H₂", "note": "The step is the O vacancy + H₂ → 2 H on its cations. In HSE06 and r²SCAN the step between the relaxed ends differs from its name, as Si131–Si134 also breaks. In HSE06 and r²SCAN an atom over 5 Å away moves by over 0.4 Å between the ends, so the energies may include a change in the stack itself. The two paths differ in whether Hf2–O105 changes, so some of the functionals' spread may come from that.", "HSE06": 0.87, "HISS": 0.87, "r²SCAN": 0.83, "r²SCAN+rVV10": 0.81, "RPBE": 0.71}, {"member": "a proton that strips its H", "note": "The step is H in the O vacancy + H on a nearby anion → the vacancy + H₂, in a cell of charge +2. In HSE06 O71 has left its own site at the end, and lies 0.7 Å from the vacancy's. So the vacancy has moved, and the energies that use the end include that move. In HSE06 and r²SCAN the program warned that an end may lie above its minimum, which would make the barrier from it too low. In HSE06 and r²SCAN an atom over 5 Å away moves by over 0.4 Å between the ends, so the energies may include a change in the stack itself. In HSE06 the path passes a well of at least 0.20 eV, so it is more than one step, and only one of its tops was climbed. In HSE06 the path dips at least 0.20 eV under its start on that side of the top, so the barrier from that dip is higher. In r²SCAN the path passes a well of at least 0.86 eV, so it is more than one step, and only one of its tops was climbed. In r²SCAN the path dips at least 0.86 eV under its start on that side of the top, so the barrier from that dip is higher. In r²SCAN another route's start, with the reactants placed otherwise, lies 1.45 eV under this one's, so the barrier from there is that much higher. In r²SCAN another route's end, with the products placed otherwise, lies 0.07 eV under this one's, so the barrier from there is that much higher. The two paths differ in whether Hf23–O71 changes, so some of the functionals' spread may come from that.", "HSE06": -0.71, "HISS": -0.71, "r²SCAN": -0.81}], "agreement": {"margin": 0.05, "all methods": {"on_each_member's_sign": {"agree": 3, "disagree": 0}, "on_each_pair's_order": {"agree": 2, "disagree": 0, "too_close_to_tell": 1}}, "HISS against HSE06": {"on_each_member's_sign": {"agree": 3, "disagree": 0}, "on_each_pair's_order": {"agree": 2, "disagree": 0, "too_close_to_tell": 1}, "mean_difference": 0.00333, "mean_absolute_difference_as_percent_of_the_mean_size": 0.4, "mean_absolute_difference_in_changes_between_members_as_percent_of_their_mean_size": 0.6}, "r²SCAN against HSE06": {"on_each_member's_sign": {"agree": 3, "disagree": 0}, "on_each_pair's_order": {"agree": 2, "disagree": 0, "too_close_to_tell": 1}, "mean_difference": 0.0, "mean_absolute_difference_as_percent_of_the_mean_size": 12.5, "mean_absolute_difference_in_changes_between_members_as_percent_of_their_mean_size": 15.2}}}]}